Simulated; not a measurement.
{"formula": "Hf3N4", "space_group": "C2/m", "property": "point defect", "of": {"defect": "Co on Hf's site", "site": ["Hf", "4i", 0.2272, 0, 0.7262]}, "method": {"name": "r²SCAN supercell at one k-point, searched from several starting structures in PBEsol, relaxed in VASP, given its energies by single points in our DFT code, corrected for its size, and set against HSE06's band edges", "program": "VASP 6.6.1 for the supercells' structures, with our DFT code for their energies, our DFT code for the band edges and the permittivity, our DFT code for the search for higher spins, and pydefect 0.10.1 for the correction", "known_error": "Twenty-nine levels of Ti to Cu, nearly all in tetrahedral semiconductors, were 0.2 eV from measured ones on average, but both in gaps of over 3.5 eV were 0.8 too high; formation energies were 0.5 eV off for Schottky and Frenkel pairs, nearly all in halides, and a like calculation of neutral oxygen vacancies was 0.8 eV off. All those tests but the oxygen vacancies' had VASP's energies for the supercells, and not our DFT code's. For those energies the cells weren't relaxed again in our DFT code, which would usually change the energies only slightly. A capture's relaxation and emission peak are more sensitive to that."}, "notes": ["N₂ is taken as no richer than at 1000 K and 1 bar, and all else is at 0 K.", "The remaining notes are on the crystal's structure and ground state.", "The gap in r²SCAN is typically 20 to 30% too narrow, by our tests."], "caution": "Some of these results are doubtful; see the notes after them.", "structure": {"cell": {"a": 10.579, "b": 3.201, "c": 5.631, "beta": 105.48}, "sites": [["Hf", "2a", 0, 0, 0], ["Hf", "4i", 0.2272, 0, 0.7262], ["N", "4i", 0.1547, 0, 0.3401], ["N", "4i", 0.3799, 0, 0.1098]], "relaxed_in": "r²SCAN", "starting_structure": "a calculated one from the Open Quantum Materials Database"}, "values": {"host_band_gap_eV": 1.89, "stable_charges": [3, 0, -1, -2], "further_charges_may_be_stable": true, "transition_levels": [{"charges": "+3/0", "above_valence_band_eV": 0.58, "below_conduction_band_eV": 1.31}, {"charges": "0/-1", "above_valence_band_eV": 0.86, "below_conduction_band_eV": 1.02}, {"charges": "-1/-2", "above_valence_band_eV": 1.53, "below_conduction_band_eV": 0.36}], "formation_energy_with_fermi_level_at_valence_band_top_eV": {"+3": 2.18, "+2": 2.85, "0": 3.91, "-1": 4.78, "-2": 6.3}, "formation_energy_with_fermi_level_in_mid_gap_eV": 3.83, "growth_for_these_energies": {"favours_the_defect": "most", "chemical_potentials_from_elements_at_0_K_eV": {"Co": 0.0, "Hf": -3.0}, "in_equilibrium_with": ["elemental Co", "N₂ gas at 1000 K and 1 bar"]}, "unpaired_electrons": {"+3": null, "0": null, "-1": null, "-2": null}, "capture_of_a_carrier": {"charge_before": 0, "captures": "electron", "zero_phonon_line_eV": 1.02, "relaxation_energy_eV": 0.42, "mean_phonon_energy_meV": 60, "huang_rhys_factor": 6.9, "classical_barrier_to_nonradiative_capture_eV": 0.22, "emission_peak_if_radiative_eV": 0.61, "emission_width_at_300_K_eV": 0.41}}, "ground_state": {"method": "r²SCAN", "program": "our DFT code", "energy_above_hull_meV_per_atom": 0, "magnetic_order": "none"}, "notes_on_the_results": {"notes": ["Charges from +3 to −3 were calculated, in a supercell of 63 atoms whose images lie 9.6 Å apart. There, at one mean-value k-point, away from Γ, VASP relaxed 39 defect structures with PBEsol, and then, with r²SCAN, the best at each charge that the defect held. A relaxation stops, often at its first step in the second functional, once it is predicted to gain under 4 meV more in the first or 8 meV in the second, and that gain is counted. One that runs out of steps may have up to 50 meV left. The size correction (after Kumagai and Oba) uses a static permittivity of 31 to 64 by axis. Of two sites it is on the one that is lowest at a charge of −1, by 0.46 eV in PBEsol. Its other charges were started only there, and on another site its levels may differ.", "Aligned by the mean electrostatic potential, HSE06's valence-band top lies 0.43 eV below r²SCAN's, and its conduction-band bottom 0.12 eV above r²SCAN's, whose gap is 1.33 eV with the supercell's settings. These values leave out spin–orbit coupling, which hardly changes the ground state's gap. Unless it is said below, a deep level stays put while those edges move, so its depth changes by that edge's shift.", "The formation energies and levels are from single points in our DFT code with r²SCAN, at the same k-point, on the structures that VASP relaxed: the perfect cell's and the defect's at charges of +3, +2, +1, 0, −1 and −2. The elements' energies are our DFT code's too, as the chemical potentials are. The structures, the spins, the orbitals that decide which states count and the relaxation that follows a capture are VASP's. So are r²SCAN's own gap and band edges above.", "The level (+3/0) takes more than one electron at once, but the energy at a charge of +1 isn't settled, so a negative U isn't shown.", "At a charge of −1, it has 6 N at 1.98 to 2.38 Å, where Hf had 6 N at 2.10 to 2.33 Å. At a charge of −2, with three unpaired electrons and 83% of the atoms' spin on one Co, it has 4 N at 2.00 to 2.33 Å, where Hf had 6 N at 2.10 to 2.33 Å (of which 2 N are now 2.62 Å away), and lies 0.4 Å off the site. At a charge of 0, with one unpaired electron and 71% of the atoms' spin on one Co, it has 6 N at 1.87 to 2.46 Å, where Hf had 6 N at 2.10 to 2.33 Å. At a charge of +3, with two unpaired electrons and 51% of the atoms' spin on one Co, it has 6 N at 1.89 to 2.39 Å, where Hf had 6 N at 2.10 to 2.33 Å, and lies 0.5 Å off the site, and 2 N atoms have moved 0.7 to 0.8 Å towards the defect's site, and two N have formed a bond of 1.33 Å.", "Where a closed shell's last filled and first empty orbitals lay close in energy and were at least partly localised, our DFT code relaxed it in r²SCAN both without spin and as a triplet. For the charge of +3, where they lay 0.75 eV apart, the triplet was then relaxed in VASP too, and there it lies 0.02 eV lower than the closed shell, and so takes its place. So the spin at +3 is unsure in r²SCAN. No state with opposed spins and no net moment was sought.", "At a charge of 0 the defect can capture an electron from the conduction-band bottom, which frees 1.02 eV. The atoms then move, by 1.6 amu^½ Å in mass-weighted distance, and give 0.42 eV to phonons, so the emission peaks at 0.61 eV. Of that relaxation, 0.18 eV is the correction for the cell's size, mostly for the ions' polarisation beyond it. The motion and its forces are only those within the cell. By the forces that set off that motion, the phonons' mean energy is 60 meV, and so the Huang–Rhys factor is 6.9. That makes the band 0.37 eV wide at half its height in the cold, and 0.41 eV at 300 K. The two states' parabolas cross 0.22 eV up, which is the classical barrier to capture without light. Any error in HSE06's gap passes into these energies. Stiff modes rule the phonons' mean energy, so the Huang–Rhys factor is a lower bound. This isn't the light of a transition within Co's own d or f shells, which wasn't calculated. In our tests in GaN, this method's emission peaks were 0.15 to 0.9 eV too low.", "Where Co has a partly filled d or f shell, its levels are less sure, since r²SCAN misplaces such a shell. The spin isn't settled, since with three unpaired electrons the charge of 0 lies only about 0.10 eV higher than with one; and with two unpaired electrons the charge of −1 lies only about 0.09 eV higher than with none; and with one unpaired electron the charge of −2 lies only about 0.10 eV higher than with three.", "This method gives each carrier all of its band edge's move from r²SCAN to HSE06, or none of it, though a carrier may really take a part. Carriers that several atoms near the defect share are given none, which may leave the calculated state too low at a charge of +1. So the energy at a charge of +1 turns on that, and isn't settled.", "These numbers aren't settled, and are only for information. With the Fermi level at the valence-band top, the formation energy came out at 3.45 eV at a charge of +1.", "No charge more positive than +3 was calculated, though it may reach one, so a level may be missing, and the formation energy too high. Only the nearest neighbours are listed, so longer bonds may be left out."]}, "run_times": {"this_property": ["Our DFT code, r²SCAN single point (7 atoms, 108 k-points): 7 s on 4 vCPUs (Intel Xeon).", "Our DFT code, HSE06 single point with band energies (7 atoms, 196 k-points, bands at 4 k-points): 2.3 min on 16 vCPUs (Intel Xeon).", "Our DFT code, r²SCAN single point with band energies (7 atoms, 225 k-points, bands at 4 k-points): 10 s on 4 vCPUs (Intel Xeon).", "Our DFT code, r²SCAN DFPT Γ-point phonons, permittivity and Born charges with their ground state (7 atoms, 240 k-points, further k-points of its own for the field's response): 59 s on 16 vCPUs (AMD EPYC).", "pydefect, finite-size charge corrections, 48 runs: 2 to 4 s each on 4 vCPUs, summing to 2.2 min.", "Our DFT code, r²SCAN relaxation of a supercell's atoms, to compare its spins, 2 runs (63 atoms, 1 k-point): 1.9 min (5 steps) and 5.1 min (spin-polarised, 4 steps) on 4 vCPUs (Intel Xeon).", "Our DFT code, r²SCAN single point, 7 runs (63 atoms, 1 k-point): from 22 s (charged cell) to 1.9 min (spin-polarised) on 4 vCPUs (Intel Xeon), summing to 7.2 min.", "Its runs, timed or not, include those on the perfect crystal, and any on an element, but not those behind its hull of competing phases."]}}